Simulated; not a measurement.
{"formula": "Tl3Pb2PaS6", "space_group": "C2/m", "property": "band gap", "method": {"name": "HSE06, without phonons or spin–orbit coupling, but for the values that name the coupling", "program": "dft", "known_error": "In our three tests on gaps that end in an empty f level, HSE06 without spin–orbit coupling lay 0 to 1.1 eV above the measured optical gap."}, "notes": ["The change that spin–orbit coupling makes to the gap is from HSE06 made self-consistent with it.", "Coordinates of k are in the reciprocal axes of the conventional cell.", "The remaining notes are on the crystal's structure and ground state.", "Few compounds of Pa have been made, so a missing competing phase is likelier than usual."], "values": {"band_gap_eV": 2.45, "gap_type": "indirect", "valence_top_at": "zone-boundary point k = (0, 0, 0.5)", "conduction_bottom_at": "zone-boundary point k = (0.5, 0.5, −0.5)", "least_direct_gap_eV": 2.64, "least_direct_gap_at": "zone-boundary point k = (0.5, 0.5, −0.5)", "band_gap_with_spin_orbit_eV": 2.2, "least_direct_gap_with_spin_orbit_eV": 2.38}, "structure": {"cell": {"a": 7.283, "b": 12.466, "c": 7.633, "beta": 107.9}, "sites": [["Tl", "2a", 0, 0, 0], ["Tl", "4g", 0, 0.328, 0], ["Pb", "4h", 0, 0.1661, 0.5], ["Pa", "2d", 0, 0.5, 0.5], ["S", "4i", 0.2727, 0, 0.7174], ["S", "8j", 0.2187, 0.3488, 0.7056]], "relaxed_in": "r²SCAN+rVV10", "starting_structure": "a calculated one from the Alexandria database"}, "ground_state": {"method": "r²SCAN+rVV10", "program": "dft", "energy_above_hull_meV_per_atom": 0, "band_gap_eV": 1.84, "band_gap_with_spin_orbit_eV": 1.71, "magnetic_order": "none"}, "run_times": {"this_property": ["HSE06 single point with band energies, 2 runs (12 atoms): 68 s (18 k-points, bands at 1 k-point) and 4.9 min (30 k-points, bands at 6 k-points) on 16 vCPUs (Intel Xeon).", "HSE06+SOC single point with band energies (12 atoms, 18 k-points, bands at 1 k-point): 9.0 min on 16 vCPUs (Intel Xeon).", "Together these used 4.0 vCPU-hours."]}}